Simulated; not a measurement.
{"formula": "MgGeO3", "space_group": "Cmcm", "property": "point defect", "of": {"defect": "Ge on Mg's site"}, "method": {"name": "HSE06 supercell at one k-point, with the atoms held where r²SCAN left them after a search in PBEsol, and corrected for its size", "program": "VASP 6.6.1, with our DFT code for the band gap and the permittivities, and pydefect 0.10.1 for the correction", "known_error": "This sort of defect wasn't checked systematically, but donors' levels deeper than 0.1 eV were 0.3 eV from measured ones on average, and anion vacancies' 0.5 eV."}, "notes": ["Charges from +2 to 0 were calculated, in a supercell of 120 atoms whose images lie 10.9 Å apart. There, at one mean-value k-point, away from Γ, VASP relaxed twelve defect structures with PBEsol, and then, with r²SCAN, the best at each charge that the defect held. A relaxation stops, often at its first step in the second functional, once it is predicted to gain under 4 meV more in the first or 8 meV in the second, and that gain is counted. One that runs out of steps may have up to 50 meV left. The size correction (after Kumagai and Oba) uses a static permittivity of 11 to 36 by axis.", "Only the nearest neighbours are listed, so longer bonds may be left out.", "The remaining notes are on the crystal's structure and ground state.", "The gap in r²SCAN is typically 20 to 30% too narrow, by our tests."], "caution": "Some of these results are doubtful; see the notes after them.", "values": {"host_band_gap_eV": 4.73, "stable_charges": [2, 0], "further_charges_may_be_stable": true, "transition_levels": [{"charges": "+2/0", "above_valence_band_eV": 2.86, "below_conduction_band_eV": 1.87}]}, "structure": {"cell": {"a": 2.809, "b": 9.342, "c": 6.931}, "sites": [["Mg", "4c", 0, 0.26, 0.25], ["Ge", "4a", 0, 0, 0], ["O", "4c", 0, 0.9169, 0.25], ["O", "8f", 0, 0.3691, 0.5599]], "relaxed_in": "r²SCAN", "starting_structure": "a calculated one from the Materials Project"}, "ground_state": {"method": "r²SCAN", "program": "our DFT code", "energy_above_hull_meV_per_atom": 140, "magnetic_order": "none"}, "notes_on_the_results": {"notes": ["VASP then ran HSE06 on three of the defect's structures and on the perfect cell, with the atoms held. Those are the states that were stable in r²SCAN or might become so, and the hybrid hasn't tested any other charge. The valence-band top is the perfect cell's highest level, moved by r²SCAN's step from its k-point to the true top, and the gap of 4.7 eV is HSE06's by our DFT code.", "As the Fermi level rises through the gap, the defect's charge goes from +2 to 0. (+2/0) lies 2.86 eV above the valence-band top and 1.87 eV below the conduction-band bottom. It takes more than one electron at once, but there the charge +1 lies 0.08 eV higher, so near that a negative U isn't shown. No negative state was found to be stable in the gap.", "Counting from the valence-band top, the study from r²SCAN's energies, in the same gap, has (+2/0) at 2.91 eV.", "At a charge of +2, it has 5 O at 1.86 to 1.89 Å, where Mg had 8 O at 2.03 to 2.38 Å (of which 3 O are now 2.74 to 2.92 Å away), and lies 0.6 Å off the site. At a charge of 0, it has 8 O at 1.99 to 2.46 Å, where Mg had 8 O at 2.03 to 2.38 Å.", "No run was made at a negative charge, since the search stops where PBEsol shows no level of the defect's own for more electrons, so such a state isn't ruled out.", "HSE06 often makes so wide a gap too narrow, by a few tenths of an eV or, in the widest, by over 2 eV, so levels may lie further from one edge or both than is given, and one just inside the true gap may be missed.", "The remaining notes are on the crystal's structure and ground state.", "The crystal lies 140 meV per atom above another structure of this formula, a measured one (COD 9000963) in space group C2/c."]}, "run_times": {"this_property": ["Our DFT code, r²SCAN single point (10 atoms, 120 k-points): 8 s on 4 vCPUs (AMD EPYC).", "Our DFT code, HSE06 single point with band energies (10 atoms, 81 k-points, bands at 4 k-points): 24 s on 16 vCPUs (AMD EPYC).", "Our DFT code, r²SCAN single point with band energies (10 atoms, 300 k-points, bands at 4 k-points): 18 s on 4 vCPUs (AMD EPYC).", "Our DFT code, r²SCAN DFPT Γ-point phonons, permittivity and Born charges with their ground state (10 atoms, 120 k-points, further k-points of its own for the field's response): 12 s on 16 vCPUs (AMD EPYC).", "pydefect, finite-size charge corrections, 11 runs: 2 to 3 s each on 4 vCPUs (AMD EPYC), summing to 28 s.", "Its runs, timed or not, include those on the perfect crystal, and the semilocal search for the defect's structures."]}}